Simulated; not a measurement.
{"formula": "C14H24Br3CoN4", "space_group": "P-1", "property": "spin–orbit splittings at the band edges", "method": {"name": "r²SCAN with spin–orbit coupling", "program": "dft", "known_error": "In our tests on 11 semiconductors with no atom heavier than tellurium, r²SCAN's split-off energies were typically 5% under the measured ones (in Carrier and Wei, arXiv:cond-mat/0403409), while its gaps are usually too narrow, and its spin splittings have had only one test against measurement (Sakano et al., arXiv:1205.3005)."}, "notes": ["The bands, and so the gap, were made self-consistent with spin–orbit coupling, with no atom moved.", "The crystal has an inversion, which with time reversal keeps every level twofold, so no band's spins are split.", "Coordinates of k are in the reciprocal axes of the conventional cell."], "caution": "The crystal's structure or ground state is in some doubt; see the notes after the results.", "values": {"r²SCAN_gap_without_the_coupling_eV": 1.7, "r²SCAN_gap_with_the_coupling_eV": 1.63, "valence_top_at": "zone-boundary point k = (0, 0.5, 0.5)", "conduction_bottom_at": "zone-boundary point k = (0, 0.5, 0)", "valence_spin_splitting_meV": 0, "valence_spin_splitting_coefficient_α_eV_Å": 0, "conduction_spin_splitting_meV": 0, "conduction_spin_splitting_coefficient_α_eV_Å": 0}, "structure": {"cell": {"a": 7.298, "b": 7.419, "c": 8.063, "alpha": 83.3, "beta": 83.36, "gamma": 87.25}, "sites": [["N", "2i", 0.0677, 0.8186, 0.8517], ["N", "2i", 0.1852, 0.9412, 0.1487], ["H", "2i", 0.0263, 0.7326, 0.4908], ["H", "2i", 0.0582, 0.5551, 0.6527], ["H", "2i", 0.1673, 0.3708, 0.3979], ["H", "2i", 0.1711, 0.5626, 0.9352], ["H", "2i", 0.2269, 0.0351, 0.524], ["H", "2i", 0.2365, 0.6652, 0.1995], ["H", "2i", 0.2813, 0.6568, 0.7411], ["H", "2i", 0.3922, 0.9017, 0.4079], ["H", "2i", 0.3974, 0.1447, 0.3875], ["H", "2i", 0.4261, 0.8845, 0.8882], ["H", "2i", 0.43, 0.7964, 0.2032], ["H", "2i", 0.4878, 0.6572, 0.9527], ["Co", "1a", 0, 0, 0], ["C", "2i", 0.029, 0.3273, 0.3836], ["C", "2i", 0.0413, 0.19, 0.2624], ["C", "2i", 0.1855, 0.0451, 0.2666], ["C", "2i", 0.2234, 0.6894, 0.8659], ["C", "2i", 0.3086, 0.0272, 0.4021], ["C", "2i", 0.3106, 0.7841, 0.1366], ["C", "2i", 0.3731, 0.7576, 0.9551], ["Br", "1h", 0.5, 0.5, 0.5], ["Br", "2i", 0.1929, 0.2119, 0.8228]], "relaxed_in": "r²SCAN+rVV10", "starting_structure": "a measured one from the Crystallography Open Database"}, "ground_state": {"method": "r²SCAN+rVV10", "program": "dft", "energy_above_hull_meV_per_atom": 146, "magnetic_order": "none"}, "notes_on_the_results": {"notes": ["Without the coupling, the valence edge at the zone-boundary point k = (0, 0.5, 0.5) has three levels within 331 meV. With it, the second pair of levels there lies 196 meV lower than the first, and the third 495 meV lower. The closest fit to one threefold level has a split-off energy of 323 meV. That doesn't count as a value, since levels so far apart may be unrelated, and fit by chance.", "Without the coupling, the conduction edge isn't a threefold level that lies clear of the other bands, so it gets no split-off energy.", "The remaining notes are on the crystal's structure and ground state.", "In our tests on crystals of molecules, so narrow a gap in r²SCAN+rVV10 was typically 40 to 50% narrower than HSE06's."]}, "run_times": {"this_property": ["r²SCAN single point, 2 runs (46 atoms): 5 s (24 k-points) and 10 s (96 k-points) on 16 vCPUs (AMD EPYC).", "r²SCAN single point with band energies, 3 runs (46 atoms, 24 k-points): from 8 s (bands at 15 k-points) to 15 s (bands at 68 k-points) on 16 vCPUs (AMD EPYC), summing to 37 s.", "r²SCAN+SOC single point with band energies (46 atoms, 24 k-points, with a search for the band edges over many further k-points): 27 s on 16 vCPUs (AMD EPYC).", "Together these used 21 vCPU-minutes."]}}